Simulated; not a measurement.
{"material": "amorphous SiO₂/largely crystalline HfO₂ with an oxide layer of 75% Sr and 25% Al", "family": "dipole layers between amorphous silica and largely crystalline hafnia", "design": {"dopant": "Al", "codopant": "Sr", "share": 75}, "added_cations_1e14_per_cm2": {"Al": 1.81, "Sr": 5.44}, "method": "Learned potentials made this structure. NEP89 quenched the two films, and PET-MAD relaxed them, and then, with every mass set to 25 u, melted the middle of the stack at 5000 K, held it at 3200 K for 4.5 ps, cooled it to 1400 K in 9 ps and then to 100 K, and relaxed it. r²SCAN at 500 eV (PAW, Γ point, dipole correction) then relaxed it for up to 12 steps, towards 0.12 eV/Å. Atoms tagged 0 stayed where the potentials put them, and those tagged 2 moved as one body. The undoped stacks' and crystalline oxides' values were calculated beforehand in the DFT code, with the same PAW files. A threshold shift is the vacuum step of a blank, which is the same stack with a layer of HfO₂, less this stack's.", "check_against_measurements": "This method missed its check: for six elements, differences between mean shifts were 0.32 V off, where 0.25 was allowed and predicting no change gives 0.44. That supports a large change's direction, and not its size. The other quantities are unchecked. Measured with Al alone, in other stacks: +40 mV for each 10¹⁴/cm² (Suarez-Segovia et al., IEEE Electron Device Letters), and +0.12 V for 0.56 nm of its oxide (Zheng et al., IEEE Transactions on Electron Devices, 2022). Measured with Sr alone, in other stacks: the most negative of five caps of unknown dose (Kirsch et al., Applied Physics Letters, 2008), whose shifts were 0.25 to 0.6 V in size (Sivasubramani et al., VLSI Symposium 2007).", "limits": "There is no silicon channel, gate metal or fixed charge, and the layer was put at the interface by hand. The potentials have no explicit long-range electrostatics. PET-MAD's energies favour large dipoles more than r²SCAN's do, so it probably exaggerates differences between layers. The slab's free faces can set its gap. The melt's height is fixed by an assumed volume for each oxide, which the added thickness mostly repeats.", "note": "This is one small glass. Its step scatters from glass to glass by 0.6 to 1.2 V, depending on the layer, so only the mean of many is a prediction. A state's shares are as the DFT code divides it among the atoms, and another division would give other shares.", "zero_of_the_shifts": "The blank only adds HfO₂ to HfO₂, which should shift nothing, yet its vacuum step lies 0.26 ± 0.05 V from that of the stack with no layer, for an unknown cause. So the zero of these shifts is unsure by about that much, and those from the blank were mostly more negative than the measured ones.", "threshold_shift_of_all_cells_V": {"mean": -0.864, "standard_error": 0.083, "cells": 128, "mean_from_the_stack_with_no_layer": -0.599}, "r2SCAN": {"vacuum_step_hafnia_less_silica_eV": -0.329, "slab_gap_eV": 4.176, "highest_filled_state_shares": {"O": 0.95, "Si": 0.0, "Hf": 0.04, "Al": 0.01, "Sr": 0.0}, "lowest_empty_state_shares": {"O": 0.67, "Si": 0.13, "Hf": 0.03, "Al": 0.01, "Sr": 0.16}, "threshold_shift_V": -1.512, "largest_force_left_eV_per_angstrom": 0.618, "dopants": {"Al": {"effective_coordination_number": 3.93, "oxygen_bond_angstrom": 1.767, "share_of_its_oxygens_on_Si": 0.5, "share_of_its_oxygens_on_Hf": 0.5}, "Sr": {"effective_coordination_number": 4.89, "oxygen_bond_angstrom": 2.498, "share_of_its_oxygens_on_Si": 0.37, "share_of_its_oxygens_on_Hf": 0.74}}, "Si_O_Si_bridges": 42, "oxygens_on_one_Si": 12, "O_O_bonds": 0}, "structure_from_the_learned_potentials": {"cell_angstrom": [10.5, 10.5, 29.0], "elements": "O Si O Si O O Si Si O Si O Si O O O O Si O O O O Si Si O O O Si O O O O O Si O O O O Si O O O O Si O O Si Si Si O O O Si O O Si O O O O O O Si Si O O O O O Si Si Si Si O Hf O O Hf O O O Hf Hf O O O Hf O Hf O Hf O O Hf O O O O Hf O O O O O Hf Hf O O Hf Hf O O Hf Hf O Hf O O Hf O O O O O O O O Hf O Hf O Hf O O O O O O Hf O O O Hf Hf Hf O O O O Al O O O Sr Sr Sr Sr Sr Al Sr O O", "tags": "00111000011111000101011110011001010101110110101111110011011000000000001111222222211212111121222212111111212122222222212111122221112212121111211111111111111111111", "positions_angstrom": [[10.264, 2.8, 5.401], [2.263, 7.018, 6.945], [5.088, 5.496, 12.473], [6.828, 2.066, 13.591], [5.004, 8.071, 13.339], [3.798, 2.827, 8.19], [10.419, 5.594, 7.441], [8.931, 3.667, 5.91], [3.517, 6.931, 5.942], [5.832, 6.679, 13.276], [4.38, 1.025, 10.057], [3.663, 2.459, 9.757], [8.081, 4.414, 11.578], [4.134, 8.795, 9.939], [2.628, 7.058, 8.526], [5.298, 7.05, 7.766], [6.586, 6.3, 8.358], [3.012, 8.24, 15.066], [7.691, 7.498, 8.423], [8.951, 6.62, 10.555], [1.378, 5.684, 6.762], [1.575, 8.069, 15.941], [4.17, 9.124, 14.281], [8.833, 2.516, 9.79], [0.315, 0.386, 10.861], [4.754, 1.205, 6.249], [3.985, 2.627, 6.586], [6.406, 9.866, 10.754], [2.122, 7.869, 17.51], [5.816, 10.239, 8.219], [1.142, 0.468, 6.031], [7.197, 6.88, 12.355], [9.658, 3.0, 8.471], [0.83, 6.766, 15.386], [2.437, 2.69, 6.037], [1.609, 1.494, 12.842], [10.167, 6.987, 8.217], [7.62, 5.888, 11.116], [4.241, 3.792, 10.516], [3.585, 10.358, 13.517], [7.506, 3.908, 5.123], [1.608, 8.461, 10.534], [5.193, 10.088, 9.779], [3.308, 9.922, 7.341], [8.078, 1.967, 12.4], [5.055, 7.336, 6.179], [0.603, 9.578, 9.923], [9.077, 7.541, 9.238], [6.519, 5.794, 9.913], [6.698, 3.465, 14.322], [9.555, 8.979, 9.846], [3.801, 4.919, 11.641], [1.452, 8.335, 6.437], [1.031, 9.946, 8.438], [2.968, 7.654, 10.004], [2.122, 2.262, 10.296], [5.306, 8.948, 5.955], [3.201, 6.312, 10.94], [4.587, 4.712, 16.316], [5.923, 6.235, 5.313], [10.247, 4.506, 8.623], [1.723, 9.815, 7.016], [6.281, 4.722, 5.885], [6.855, 5.044, 7.374], [4.933, 3.802, 5.957], [8.547, 2.899, 7.292], [9.44, 5.187, 6.22], [0.447, 2.175, 7.886], [0.943, 2.064, 6.316], [4.836, 10.209, 6.914], [1.03, 1.798, 11.411], [8.821, 3.0, 11.357], [9.281, 2.785, 18.124], [0.75, 9.278, 18.401], [0.722, 6.387, 23.813], [0.716, 8.829, 23.875], [9.471, 2.441, 23.452], [2.467, 6.436, 21.854], [4.217, 6.386, 23.812], [2.468, 1.189, 21.87], [2.467, 7.682, 23.444], [4.272, 4.281, 18.361], [7.811, 5.332, 20.19], [9.468, 9.161, 22.061], [7.907, 7.886, 20.036], [5.97, 2.441, 23.452], [0.68, 0.009, 20.23], [6.164, 1.278, 19.635], [9.556, 7.991, 18.113], [2.461, 6.571, 19.716], [5.965, 6.44, 21.854], [2.206, 0.147, 18.136], [0.721, 5.024, 22.336], [2.468, 3.907, 22.055], [7.719, 8.829, 23.876], [0.719, 3.586, 23.871], [5.491, 1.731, 12.799], [9.468, 7.685, 23.445], [6.243, 8.214, 18.197], [5.161, 9.599, 15.519], [9.606, 0.123, 18.192], [6.251, 6.266, 14.775], [5.807, 2.898, 18.427], [9.577, 6.676, 19.764], [4.218, 10.276, 22.352], [0.722, 2.549, 19.758], [9.471, 6.437, 21.858], [0.614, 3.995, 18.307], [7.72, 10.277, 22.355], [5.97, 3.912, 22.057], [7.72, 1.144, 23.829], [2.469, 2.439, 23.453], [0.718, 10.276, 22.353], [9.472, 3.907, 22.053], [7.722, 5.023, 22.334], [0.722, 1.142, 23.829], [4.217, 8.827, 23.873], [9.462, 1.472, 19.732], [4.22, 1.141, 23.828], [4.308, 0.52, 20.094], [5.95, 5.543, 18.428], [10.407, 2.964, 11.653], [3.114, 2.661, 18.545], [5.97, 9.165, 22.065], [7.722, 3.586, 23.867], [5.969, 1.193, 21.87], [5.968, 7.683, 23.444], [3.45, 2.365, 15.081], [7.921, 9.224, 18.376], [7.715, 2.555, 20.046], [4.218, 5.023, 22.336], [2.468, 9.162, 22.062], [9.544, 5.342, 18.208], [9.47, 1.188, 21.872], [2.404, 5.252, 18.101], [7.717, 6.389, 23.807], [7.575, 4.614, 16.584], [2.373, 1.267, 19.768], [0.864, 7.838, 19.882], [7.726, 0.01, 20.102], [4.218, 3.584, 23.869], [7.684, 4.1, 18.529], [3.543, 1.893, 13.288], [6.078, 6.95, 19.799], [0.714, 5.276, 20.209], [4.039, 5.064, 20.23], [4.142, 7.595, 19.597], [7.99, 9.102, 16.233], [6.768, 10.266, 15.936], [2.98, 4.051, 12.731], [0.856, 3.321, 16.498], [7.324, 0.866, 14.626], [2.307, 4.61, 15.161], [8.932, 6.712, 16.09], [4.013, 1.049, 16.892], [8.198, 9.905, 11.942], [4.579, 7.324, 16.893], [6.201, 4.619, 15.533], [10.106, 1.281, 16.111], [6.532, 0.399, 17.649], [0.704, 9.424, 16.143]]}, "structure_after_r2SCAN": {"cell_angstrom": [10.5, 10.5, 29.0], "elements": "O Si O Si O O Si Si O Si O Si O O O O Si O O O O Si Si O O O Si O O O O O Si O O O O Si O O O O Si O O Si Si Si O O O Si O O Si O O O O O O Si Si O O O O O Si Si Si Si O Hf O O Hf O O O Hf Hf O O O Hf O Hf O Hf O O Hf O O O O Hf O O O O O Hf Hf O O Hf Hf O O Hf Hf O Hf O O Hf O O O O O O O O Hf O Hf O Hf O O O O O O Hf O O O Hf Hf Hf O O O O Al O O O Sr Sr Sr Sr Sr Al Sr O O", "tags": "00111000011111000101011110011001010101110110101111110011011000000000001111222222211212111121222212111111212122222222212111122221112212121111211111111111111111111", "positions_angstrom": [[10.264, 2.8, 5.401], [2.263, 7.018, 6.945], [5.11, 5.634, 12.561], [7.047, 2.092, 13.512], [5.67, 8.251, 13.351], [3.798, 2.827, 8.19], [10.419, 5.594, 7.441], [8.931, 3.667, 5.91], [3.517, 6.931, 5.942], [6.104, 6.671, 13.291], [4.462, 1.061, 10.077], [3.755, 2.499, 9.772], [8.19, 4.308, 11.513], [4.145, 8.82, 9.92], [2.628, 7.058, 8.526], [5.298, 7.05, 7.766], [6.586, 6.3, 8.358], [3.602, 8.139, 14.898], [7.691, 7.498, 8.423], [9.049, 6.526, 10.466], [1.378, 5.684, 6.762], [2.219, 8.111, 15.861], [4.692, 9.203, 14.292], [8.913, 2.437, 9.771], [0.435, 0.383, 10.84], [4.754, 1.205, 6.249], [3.985, 2.627, 6.586], [6.43, 9.85, 10.757], [2.835, 8.029, 17.406], [5.816, 10.239, 8.219], [1.142, 0.468, 6.031], [7.409, 6.735, 12.311], [9.658, 3.0, 8.471], [1.436, 6.805, 15.388], [2.437, 2.69, 6.037], [1.751, 1.383, 12.844], [10.167, 6.987, 8.217], [7.754, 5.774, 11.042], [4.354, 3.858, 10.483], [4.102, 10.412, 13.484], [7.506, 3.908, 5.123], [1.63, 8.442, 10.528], [5.229, 10.098, 9.786], [3.308, 9.922, 7.341], [8.182, 1.835, 12.293], [5.055, 7.336, 6.179], [0.614, 9.56, 9.928], [9.088, 7.553, 9.232], [6.58, 5.744, 9.903], [7.321, 3.429, 14.335], [9.571, 8.964, 9.875], [3.912, 4.963, 11.636], [1.452, 8.335, 6.437], [1.031, 9.946, 8.438], [2.994, 7.666, 9.994], [2.238, 2.302, 10.359], [5.306, 8.948, 5.955], [3.283, 6.335, 10.927], [5.248, 4.41, 16.266], [5.923, 6.235, 5.313], [10.247, 4.506, 8.623], [1.723, 9.815, 7.016], [6.281, 4.722, 5.885], [6.855, 5.044, 7.374], [4.933, 3.802, 5.957], [8.547, 2.899, 7.292], [9.44, 5.187, 6.22], [0.447, 2.175, 7.886], [0.943, 2.064, 6.316], [4.836, 10.209, 6.914], [1.14, 1.752, 11.426], [8.938, 2.892, 11.328], [10.07, 2.993, 18.103], [1.47, 9.447, 18.27], [1.488, 6.542, 23.713], [1.483, 8.983, 23.774], [10.238, 2.596, 23.352], [3.234, 6.591, 21.754], [4.984, 6.54, 23.711], [3.235, 1.343, 21.77], [3.234, 7.837, 23.343], [5.005, 4.409, 18.336], [8.515, 5.488, 20.089], [10.234, 9.316, 21.961], [8.655, 8.048, 19.917], [6.737, 2.595, 23.352], [1.445, 0.127, 20.1], [6.908, 1.391, 19.563], [10.295, 8.159, 17.983], [3.222, 6.76, 19.644], [6.732, 6.595, 21.753], [2.852, 0.418, 17.895], [1.487, 5.178, 22.236], [3.235, 4.061, 21.955], [8.486, 8.984, 23.776], [1.486, 3.74, 23.771], [5.613, 2.166, 12.789], [10.235, 7.839, 23.344], [7.012, 8.306, 18.071], [5.581, 9.638, 15.614], [10.349, 0.289, 18.029], [6.542, 6.228, 14.766], [6.528, 3.01, 18.403], [10.32, 6.867, 19.672], [4.985, 10.43, 22.252], [1.476, 2.675, 19.707], [10.238, 6.591, 21.757], [1.335, 4.185, 18.311], [8.486, 10.431, 22.254], [6.737, 4.066, 21.957], [8.486, 1.298, 23.729], [3.236, 2.593, 23.352], [1.485, 10.43, 22.253], [10.239, 4.061, 21.953], [8.489, 5.178, 22.234], [1.489, 1.296, 23.729], [4.983, 8.982, 23.772], [10.214, 1.606, 19.613], [4.986, 1.296, 23.728], [5.038, 0.637, 19.983], [6.663, 5.685, 18.274], [10.513, 2.909, 11.674], [3.812, 2.835, 18.518], [6.736, 9.32, 21.965], [8.489, 3.74, 23.767], [6.736, 1.347, 21.77], [6.734, 7.838, 23.343], [3.445, 2.245, 15.045], [8.658, 9.375, 18.237], [8.466, 2.678, 19.947], [4.985, 5.177, 22.236], [3.234, 9.316, 21.961], [10.243, 5.524, 18.146], [10.236, 1.342, 21.771], [3.218, 5.467, 18.025], [8.484, 6.543, 23.707], [8.264, 4.718, 16.489], [3.107, 1.382, 19.658], [1.603, 8.005, 19.763], [8.488, 0.141, 19.978], [4.985, 3.739, 23.768], [8.427, 4.222, 18.454], [3.681, 1.907, 13.236], [6.837, 7.066, 19.692], [1.477, 5.449, 20.106], [4.832, 5.26, 20.164], [4.903, 7.771, 19.482], [8.563, 9.162, 16.048], [7.262, 10.262, 15.893], [3.125, 4.047, 12.712], [1.569, 3.672, 16.477], [7.329, 0.724, 14.388], [3.014, 4.841, 15.153], [9.604, 6.789, 16.044], [4.798, 1.431, 16.78], [7.952, 9.706, 12.275], [5.236, 7.456, 16.89], [6.839, 4.6, 15.52], [11.513, 1.433, 15.936], [7.206, 0.502, 17.552], [1.403, 9.492, 15.985]]}, "run_times": ["melt and quench of 2 cells with the learned potential PET-MAD, 64 runs (161 atoms): 2,512 to 5,317 s each on 4 vCPUs (AMD EPYC, Intel Xeon).", "r²SCAN relaxation, 128 runs (161 atoms): 124 to 1,238 s each on 16 vCPUs (AMD EPYC, Intel Xeon).", "HSE06 single point, 4 runs (161 atoms): 548 to 778 s each on 16 vCPUs (AMD EPYC, Intel Xeon)."]}